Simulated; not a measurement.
{"formula": "RbCoIrCl6", "space_group": "C2", "property": "magnetic ground state among collinear orders", "method": {"name": "r²SCAN+U+rVV10 (U = 2.3 eV on Co)", "program": "dft", "known_error": "On oxides and halides with a U in our tests, it told rightly whether a magnet has a net moment or is an antiferromagnet in 158 of 184, missed measured ordered moments by 0.3 μB on average, and gave an order to 10 of 11 that really have none. Its competing phases and elements may have used any of our builds. Put on one zero, their energies agreed within 0.13 meV per atom in nine of ten, but about one magnetic run in fifty ended in another state."}, "notes": ["The moments are spins alone, and a site's is that within a sphere whose radius is about 0.4 of its atom's shortest bond.", "A label such as Cl3 counts that element's sites, in the structure's order.", "The values with spin–orbit coupling rest on a further run, with no atom moved and the spins started along c. All the others leave it out.", "The crystal's structure is within 0.1 Å of space group P312.", "In our tests on five chlorides and bromides, the gap in r²SCAN with a U was up to 1.5 eV too narrow.", "With spin–orbit coupling a gap in r²SCAN+U+rVV10 is usually too narrow, so it needn't be nearer the real one than the gap without.", "With a U, an order of the d orbitals can distort a crystal far more than it really does."], "caution": "Some of these results are doubtful; see the notes after them.", "values": {"magnetic_order": "ferromagnetic", "kind_of_order_is_decided_in_this_method": false, "net_moment_μB_per_formula_unit": 3.0, "magnetisation_T": 0.14, "site_moments_μB": {"Co": 2.67, "Cl3": 0.03, "Cl2": 0.03, "Cl1": 0.03}, "with_spin_orbit": {"sizes_of_spin_moments_μB": {"Co": 2.67}, "net_spin_moment_μB_per_formula_unit": 3.0}, "without_it_on_the_same_k_points": {"sizes_of_spin_moments_μB": {"Co": 2.67}, "net_spin_moment_μB_per_formula_unit": 3.0}, "list_of_orders": [{"order": "spins opposed in all of the Co–Co pairs at 6.17 Å, half at 6.20 Å and none at 7.36 Å", "energy_meV_per_magnetic_atom": -0.1}, {"order": "spins opposed in all of the Co–Co pairs at 6.17 Å, half at 6.20 Å and all at 7.36 Å", "energy_meV_per_magnetic_atom": -0.1}, {"order": "spins opposed in none of the Co–Co pairs at 6.17 Å, all at 6.20 Å and all at 7.36 Å", "energy_meV_per_magnetic_atom": -0.1}, {"order": "spins opposed in none of the Co–Co pairs at 6.17 Å, all at 6.20 Å and none at 7.36 Å", "energy_meV_per_magnetic_atom": -0.1}, {"order": "parallel spins", "energy_meV_per_magnetic_atom": 0}]}, "structure": {"cell": {"a": 6.166, "b": 10.752, "c": 7.358, "beta": 90.01}, "sites": [["Rb", "2a", 0, 0, 0], ["Co", "2b", 0, 0.6671, 0.5], ["Ir", "2b", 0, 0.334, 0.5], ["Cl", "4c", 0.1357, 0.4946, 0.6843], ["Cl", "4c", 0.1701, 0.1835, 0.6835], ["Cl", "4c", 0.1871, 0.8235, 0.6821]], "relaxed_in": "r²SCAN+U+rVV10 (U = 2.3 eV on Co)", "starting_structure": "a calculated one from the Alexandria database"}, "ground_state": {"method": "r²SCAN+U+rVV10", "program": "dft", "energy_above_hull_meV_per_atom": 28}, "notes_on_the_results": {"notes": ["By their coarse meshes of k-points, the list's energies can be several meV off.", "The lowest orders that were compared lie within 1 meV per magnetic atom of each other, so in this method the crystal would order only below about 10 K, if at all, unless other pairs of spins couple more strongly.", "The crystal's relaxation began in space group P312 with 9 atoms in the primitive cell, and didn't keep that symmetry.", "The magnetic order is undecided, since the lowest states are too close to rank with confidence. One of them has opposed spins and no net moment, and the values are for another.", "No state is clearly lower than this one, of those found from seven collinear starts. The list's distances and energies, per Co, are from rougher runs with fewer k-points, on the structure relaxed from parallel spins. With the full k-points, and relaxed only where that promised a gain, the best other state lies 0.1 meV per Co lower. That is so slight that parallel spins are shown by convention. The list leaves out further states, from 0.0 up.", "The electrons with a U may settle in several states, and this is the lowest that a search found in this cell. The orbitals with a U have less symmetry than the starting structure, and the atoms were free to follow. A run that starts from free atoms' orbitals, with high parallel spins, ends instead in a metal. That lies 97 meV per atom above the lowest state that a search of the orbitals finds, with both on a starting guess that a learned potential had relaxed and DFT hadn't."]}}